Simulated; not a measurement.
{"formula": "C6H12Cl2MnN4O2", "space_group": "P2_1/c", "property": "band gap and magnetic moments under pressure", "method": {"name": "r²SCAN+rVV10, from cells of slightly less and more volume with the shape and atoms relaxed, at 0 K", "program": "dft", "known_error": "In our tests of r²SCAN on nine mostly stiff crystals without moments, the gap's dE/d ln V was on average 1.0 eV from the measured one and its dE/dP 7 meV per GPa, though a soft crystal's error per GPa can be many times that, and those tests say nothing of a magnet's slopes."}, "notes": ["Its molecules, chains or layers are only weakly bound to one another, so the modulus, and any slope per GPa, is rough.", "The remaining notes are on the crystal's structure and ground state.", "Without a U, the gap in r²SCAN+rVV10 of a compound with moments on an open d shell can be several times too narrow.", "r²SCAN+rVV10 can choose the wrong magnetic order, or give one to a crystal that really has none."], "structure": {"cell": {"a": 7.851, "b": 9.125, "c": 7.985, "beta": 95.56}, "sites": [["Mn", "2a", 0, 0, 0], ["C", "4e", 0.3393, 0.0195, 0.2531], ["C", "4e", 0.3634, 0.1531, 0.0334], ["C", "4e", 0.4944, 0.5651, 0.2375], ["O", "4e", 0.085, 0.0319, 0.7485], ["N", "4e", 0.2514, 0.075, 0.1093], ["N", "4e", 0.4819, 0.6502, 0.3776], ["H", "4e", 0.0287, 0.1076, 0.6759], ["H", "4e", 0.0843, 0.5564, 0.179], ["H", "4e", 0.2772, 0.5501, 0.8378], ["H", "4e", 0.3376, 0.2102, 0.9155], ["H", "4e", 0.372, 0.6949, 0.4137], ["H", "4e", 0.3855, 0.5441, 0.1482], ["Cl", "4e", 0.1173, 0.7383, 0.0129]], "relaxed_in": "r²SCAN+rVV10", "starting_structure": "a measured one from the Crystallography Open Database"}, "values": {"gap_slope_with_pressure_meV_per_GPa": -106, "gap_slope_with_log_volume_eV": 1.63, "least_direct_gap_slope_with_log_volume_eV": 1.67, "log_moment_slope_with_log_volume": 0.01, "hydrostatic_bulk_modulus_GPa": 15.4}, "ground_state": {"method": "r²SCAN+rVV10", "program": "dft", "energy_above_hull_meV_per_atom": 153, "band_gap_eV": 3.1, "magnetic_order": "antiferromagnetic"}, "notes_on_the_results": {"notes": ["With 2% less and more volume (steps of 0.02 in ln V), and the shape and atoms relaxed, in the same magnetic order, the pressure changes by +0.33 and −0.29 GPa, which is a bulk modulus of 15.4 GPa. Each 1% of volume changes a by 0.19%, b by 0.08% and c by 0.74%, and the angles too.", "The r²SCAN+rVV10 gap changes by −34 meV when squeezed and by +31 meV when stretched, so dE/d ln V is 1.63 eV and dE/dP is −106.1 meV per GPa.", "The least direct gap changes by −35 meV when squeezed and by +32 meV when stretched, so its dE/d ln V is 1.67 eV and its dE/dP is −108.2 meV per GPa.", "The integral of the spin density's size, which is 0.19 μB per atom, changes by −0.01% when squeezed and by +0.01% when stretched, so d ln m/d ln V is 0.01."]}, "run_times": {"this_property": ["r²SCAN+rVV10 relaxation in a fixed cell, 9 runs (54 atoms, 72 k-points, spin-polarised): from 42 s (4 steps) to 4.5 min (9 steps) on 16 vCPUs, summing to 22 min.", "r²SCAN+rVV10 single point with band energies, 3 runs (54 atoms, 72 k-points, bands at 50 k-points, spin-polarised): 27 to 88 s each on 16 vCPUs, summing to 2.4 min.", "Together these used 6.4 vCPU-hours."]}}